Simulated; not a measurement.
{"material": "amorphous SiO₂/largely crystalline HfO₂ with an oxide layer of 75% Be and 25% Ti", "family": "dipole layers between amorphous silica and largely crystalline hafnia", "design": {"dopant": "Ti", "codopant": "Be", "share": 75}, "added_cations_1e14_per_cm2": {"Be": 5.44, "Ti": 1.81}, "method": "Learned potentials made this structure. NEP89 quenched the two films, and PET-MAD relaxed them, and then, with every mass set to 25 u, melted the middle of the stack at 5000 K, held it at 3200 K for 4.5 ps, cooled it to 1400 K in 9 ps and then to 100 K, and relaxed it. r²SCAN at 500 eV (PAW, Γ point, dipole correction) then relaxed it for up to 12 steps, towards 0.12 eV/Å. Atoms tagged 0 stayed where the potentials put them, and those tagged 2 moved as one body. The undoped stacks' and crystalline oxides' values were calculated beforehand in the DFT code, with the same PAW files. A threshold shift is the vacuum step of a blank, which is the same stack with a layer of HfO₂, less this stack's.", "check_against_measurements": "This method missed its check: for six elements, differences between mean shifts were 0.32 V off, where 0.25 was allowed and predicting no change gives 0.44. That supports a large change's direction, and not its size. The other quantities are unchecked. No measured shift was compared for Be. Measured with Ti alone, in other stacks: about +0.25 V for 1 nm of its oxide (Maeng et al., Applied Physics Letters 96, 082905, 2010).", "limits": "There is no silicon channel, gate metal or fixed charge, and the layer was put at the interface by hand. The potentials have no explicit long-range electrostatics. PET-MAD's energies favour large dipoles more than r²SCAN's do, so it probably exaggerates differences between layers. The slab's free faces can set its gap. The melt's height is fixed by an assumed volume for each oxide, which the added thickness mostly repeats.", "note": "This is one small glass. Its step scatters from glass to glass by 0.6 to 1.2 V, depending on the layer, so only the mean of many is a prediction. A state's shares are as the DFT code divides it among the atoms, and another division would give other shares.", "zero_of_the_shifts": "The blank only adds HfO₂ to HfO₂, which should shift nothing, yet its vacuum step lies 0.26 ± 0.05 V from that of the stack with no layer, for an unknown cause. So the zero of these shifts is unsure by about that much, and those from the blank were mostly more negative than the measured ones.", "threshold_shift_of_all_cells_V": {"mean": 0.125, "standard_error": 0.074, "cells": 128, "mean_from_the_stack_with_no_layer": 0.389}, "r2SCAN": {"vacuum_step_hafnia_less_silica_eV": -2.766, "slab_gap_eV": 1.924, "highest_filled_state_shares": {"Si": 0.03, "O": 0.94, "Hf": 0.01, "Ti": 0.0, "Be": 0.02}, "lowest_empty_state_shares": {"Si": 0.0, "O": 0.18, "Hf": 0.04, "Ti": 0.78, "Be": 0.0}, "threshold_shift_V": 0.744, "largest_force_left_eV_per_angstrom": 1.492, "dopants": {"Be": {"effective_coordination_number": 3.21, "oxygen_bond_angstrom": 1.584, "share_of_its_oxygens_on_Si": 0.67, "share_of_its_oxygens_on_Hf": 0.61}, "Ti": {"effective_coordination_number": 4.3, "oxygen_bond_angstrom": 1.897, "share_of_its_oxygens_on_Si": 0.0, "share_of_its_oxygens_on_Hf": 1.0}}, "Si_O_Si_bridges": 40, "oxygens_on_one_Si": 17, "O_O_bonds": 0}, "structure_from_the_learned_potentials": {"cell_angstrom": [10.5, 10.5, 28.0], "elements": "Si O Si O Si O Si Si O O O Si O Si O O O Si O O O O Si O Si O O O O Si O O O O O O Si Si Si Si Si O O O O O Si O O O O O O O O O Si O O O Si Si O O O Si O Si O O Si Si O O Hf Hf O O Hf O Hf O O O O Hf Hf O Hf O Hf O O Hf O O O O O Hf O Hf O O O O Hf O O O O Hf O O Hf O O Hf Hf O O Hf O Hf Hf O Hf O O O Hf O O O Hf O O O O O O Hf Hf O O O O Ti Be O O Be O O O O Be Be O Be Be Ti", "tags": "010100001111110111111101100110010010111010000111100000100001010011010010121221122121122112221112211121211111221211112211122212121221221222121222111111111111111111", "positions_angstrom": [[3.743, 9.258, 7.365], [6.326, 4.663, 9.545], [0.996, 9.025, 6.523], [5.306, 2.985, 11.137], [5.669, 6.847, 7.531], [3.729, 0.395, 7.578], [1.188, 6.043, 6.204], [9.689, 3.949, 5.972], [1.94, 4.834, 14.629], [2.565, 6.611, 12.802], [7.688, 1.316, 12.522], [8.719, 1.219, 9.469], [3.326, 9.091, 12.398], [1.929, 4.032, 10.549], [6.398, 7.084, 8.956], [5.812, 9.971, 13.243], [7.104, 6.536, 13.701], [7.967, 5.745, 12.58], [0.555, 4.498, 9.794], [1.962, 10.445, 10.164], [7.552, 6.352, 11.15], [7.724, 4.091, 12.5], [3.985, 4.706, 6.325], [3.718, 1.15, 12.068], [2.159, 1.071, 11.305], [5.349, 4.508, 5.399], [6.988, 3.467, 7.233], [8.776, 2.56, 10.476], [2.08, 2.424, 10.43], [10.188, 5.199, 8.638], [9.614, 4.097, 7.6], [1.166, 0.958, 12.52], [8.946, 6.193, 8.922], [3.477, 3.138, 6.564], [1.488, 4.395, 12.046], [4.702, 2.614, 8.645], [4.544, 2.627, 12.51], [0.502, 4.805, 18.234], [4.931, 3.777, 9.774], [4.295, 1.884, 7.261], [8.467, 2.694, 12.083], [2.595, 9.152, 6.215], [4.532, 5.652, 7.575], [8.241, 4.316, 5.267], [0.747, 9.041, 8.134], [3.445, 4.528, 10.022], [3.182, 5.34, 13.634], [8.815, 10.485, 10.493], [9.563, 5.922, 12.76], [8.18, 1.117, 6.229], [0.695, 7.567, 5.856], [9.844, 1.242, 8.238], [0.072, 10.287, 6.035], [0.232, 5.026, 5.386], [0.851, 8.641, 13.23], [2.716, 5.594, 5.8], [6.854, 4.629, 6.082], [5.634, 1.477, 6.448], [7.288, 1.22, 8.64], [5.421, 2.146, 13.723], [9.772, 1.103, 6.587], [10.131, 9.346, 14.005], [5.046, 8.304, 7.028], [3.22, 8.6, 8.758], [8.711, 9.474, 13.141], [7.364, 5.973, 9.614], [6.85, 6.189, 6.591], [1.79, 8.999, 9.455], [0.929, 5.877, 7.815], [10.278, 2.436, 5.788], [2.094, 8.087, 12.282], [7.044, 1.832, 7.143], [5.808, 7.796, 15.422], [3.011, 3.033, 20.72], [8.082, 4.566, 16.342], [1.763, 6.525, 22.307], [5.866, 4.78, 22.73], [9.61, 4.636, 15.229], [2.994, 10.192, 18.506], [0.616, 4.776, 22.733], [1.763, 3.027, 22.307], [3.95, 1.389, 19.099], [8.261, 3.027, 20.721], [10.398, 0.335, 14.698], [1.089, 2.429, 15.077], [9.674, 8.275, 21.202], [7.013, 3.028, 22.307], [9.818, 10.055, 17.236], [2.84, 3.045, 18.499], [0.618, 8.276, 22.727], [4.425, 8.279, 21.202], [5.54, 10.029, 20.917], [1.738, 1.068, 17.742], [7.068, 9.089, 14.567], [3.727, 3.949, 12.934], [0.618, 1.278, 22.73], [8.26, 6.53, 20.72], [7.381, 4.491, 18.351], [4.368, 5.829, 14.567], [5.478, 8.232, 17.396], [3.059, 4.781, 22.679], [7.723, 6.498, 18.761], [0.289, 6.524, 20.917], [4.35, 4.447, 18.791], [4.02, 8.326, 19.024], [9.385, 8.115, 18.984], [8.259, 9.906, 18.587], [6.836, 8.355, 18.964], [0.291, 3.028, 20.916], [3.009, 10.027, 20.719], [1.608, 8.562, 18.018], [9.676, 4.776, 21.204], [8.647, 6.521, 16.995], [6.937, 0.606, 15.1], [0.047, 1.473, 16.625], [9.832, 2.707, 13.029], [8.31, 1.281, 22.678], [1.762, 10.026, 22.304], [10.232, 7.995, 17.095], [9.265, 1.264, 19.11], [9.619, 8.359, 15.209], [9.676, 1.278, 21.203], [5.867, 1.278, 22.732], [7.011, 6.528, 22.306], [7.696, 2.55, 18.656], [3.06, 8.278, 22.677], [2.549, 6.824, 18.599], [3.059, 1.279, 22.672], [0.798, 6.212, 17.428], [8.307, 4.779, 22.675], [4.425, 4.779, 21.203], [9.661, 4.916, 19.088], [8.31, 8.278, 22.679], [8.259, 10.029, 20.721], [0.168, 4.509, 13.537], [5.539, 3.028, 20.918], [3.01, 6.528, 20.72], [5.868, 8.28, 22.729], [8.784, 2.61, 16.913], [0.287, 10.027, 20.917], [5.906, 6.345, 17.882], [4.427, 1.278, 21.201], [7.013, 10.028, 22.308], [5.539, 6.53, 20.915], [7.106, 9.46, 16.78], [1.533, 7.984, 10.719], [3.317, 3.63, 16.592], [6.018, 0.837, 16.724], [5.856, 6.28, 14.684], [6.098, 2.562, 17.04], [6.261, 5.001, 15.74], [6.464, 1.055, 13.613], [3.662, 6.537, 17.04], [1.854, 4.865, 19.15], [4.459, 10.148, 17.064], [0.798, 3.377, 17.537], [4.357, 10.128, 12.624], [2.104, 3.558, 15.539], [6.739, 0.761, 18.544], [0.478, 1.552, 13.739], [8.396, 10.492, 11.934], [4.755, 5.008, 16.946]]}, "structure_after_r2SCAN": {"cell_angstrom": [10.5, 10.5, 28.0], "elements": "Si O Si O Si O Si Si O O O Si O Si O O O Si O O O O Si O Si O O O O Si O O O O O O Si Si Si Si Si O O O O O Si O O O O O O O O O Si O O O Si Si O O O Si O Si O O Si Si O O Hf Hf O O Hf O Hf O O O O Hf Hf O Hf O Hf O O Hf O O O O O Hf O Hf O O O O Hf O O O O Hf O O Hf O O Hf Hf O O Hf O Hf Hf O Hf O O O Hf O O O Hf O O O O O O Hf Hf O O O O Ti Be O O Be O O O O Be Be O Be Be Ti", "tags": "010100001111110111111101100110010010111010000111100000100001010011010010121221122121122112221112211121211111221211112211122212121221221222121222111111111111111111", "positions_angstrom": [[3.743, 9.258, 7.365], [6.357, 4.635, 9.516], [0.996, 9.025, 6.523], [5.32, 3.034, 11.2], [5.669, 6.847, 7.531], [3.729, 0.395, 7.578], [1.188, 6.043, 6.204], [9.689, 3.949, 5.972], [1.867, 4.68, 14.475], [2.426, 6.631, 12.785], [7.715, 1.211, 12.411], [8.721, 1.195, 9.419], [3.284, 9.023, 12.263], [1.997, 4.017, 10.472], [6.398, 7.084, 8.956], [5.883, 9.737, 12.986], [7.201, 6.434, 13.653], [8.04, 5.662, 12.492], [0.577, 4.482, 9.806], [1.945, 10.454, 10.042], [7.55, 6.295, 11.116], [7.804, 4.003, 12.503], [3.985, 4.706, 6.325], [3.85, 0.941, 11.804], [2.24, 0.996, 11.216], [5.349, 4.508, 5.399], [6.988, 3.467, 7.233], [8.758, 2.548, 10.396], [2.093, 2.414, 10.443], [10.188, 5.199, 8.638], [9.614, 4.097, 7.6], [1.308, 0.831, 12.462], [8.946, 6.193, 8.922], [3.477, 3.138, 6.564], [1.72, 4.522, 11.999], [4.702, 2.614, 8.645], [4.542, 2.36, 12.462], [0.375, 4.506, 17.906], [4.981, 3.754, 9.781], [4.295, 1.884, 7.261], [8.483, 2.588, 11.994], [2.595, 9.152, 6.215], [4.532, 5.652, 7.575], [8.241, 4.316, 5.267], [0.747, 9.041, 8.134], [3.5, 4.529, 10.005], [2.939, 5.054, 13.174], [8.849, 10.43, 10.38], [9.638, 5.843, 12.63], [8.18, 1.117, 6.229], [0.695, 7.567, 5.856], [9.844, 1.242, 8.238], [0.072, 10.287, 6.035], [0.232, 5.026, 5.386], [0.798, 8.589, 13.152], [2.716, 5.594, 5.8], [6.854, 4.629, 6.082], [5.634, 1.477, 6.448], [7.288, 1.22, 8.64], [5.464, 1.832, 13.634], [9.772, 1.103, 6.587], [9.988, 9.211, 13.782], [5.046, 8.304, 7.028], [3.22, 8.6, 8.758], [8.638, 9.292, 12.856], [7.369, 5.958, 9.57], [6.85, 6.189, 6.591], [1.776, 8.981, 9.42], [0.929, 5.877, 7.815], [10.278, 2.436, 5.788], [2.036, 8.045, 12.199], [7.044, 1.832, 7.143], [5.555, 7.543, 15.078], [2.882, 2.719, 20.359], [7.905, 4.288, 15.988], [1.633, 6.211, 21.946], [5.736, 4.466, 22.37], [9.564, 4.44, 15.049], [2.908, 9.879, 18.134], [0.487, 4.462, 22.372], [1.634, 2.713, 21.946], [3.853, 1.076, 18.76], [8.131, 2.713, 20.36], [10.247, 0.191, 14.476], [1.059, 2.216, 14.886], [9.545, 7.961, 20.842], [6.883, 2.714, 21.946], [9.741, 9.755, 16.953], [2.694, 2.718, 18.173], [0.489, 7.962, 22.366], [4.296, 7.965, 20.841], [5.41, 9.715, 20.556], [1.654, 0.763, 17.438], [7.063, 8.66, 14.322], [3.385, 3.305, 13.036], [0.488, 0.964, 22.369], [8.13, 6.217, 20.359], [7.235, 4.21, 17.962], [4.375, 5.482, 13.802], [5.363, 7.95, 17.038], [2.93, 4.467, 22.318], [7.584, 6.223, 18.413], [0.159, 6.21, 20.556], [4.222, 4.152, 18.539], [3.89, 8.003, 18.66], [9.274, 7.801, 18.633], [8.129, 9.596, 18.221], [6.71, 8.076, 18.664], [0.161, 2.714, 20.555], [2.88, 9.713, 20.358], [1.522, 8.241, 17.613], [9.546, 4.462, 20.843], [8.488, 6.246, 16.65], [7.014, 0.282, 14.896], [-0.06, 1.212, 16.373], [9.911, 2.579, 12.826], [8.18, 0.967, 22.317], [1.632, 9.712, 21.943], [10.12, 7.704, 16.762], [9.158, 0.974, 18.75], [9.361, 8.185, 14.912], [9.546, 0.964, 20.842], [5.738, 0.964, 22.371], [6.882, 6.214, 21.945], [7.601, 2.27, 18.29], [2.93, 7.964, 22.316], [2.458, 6.491, 18.197], [2.93, 0.966, 22.311], [0.665, 5.902, 17.09], [8.177, 4.465, 22.314], [4.296, 4.465, 20.842], [9.52, 4.615, 18.743], [8.181, 7.964, 22.318], [8.13, 9.715, 20.36], [0.136, 4.378, 13.445], [5.41, 2.714, 20.557], [2.881, 6.214, 20.359], [5.739, 7.967, 22.368], [8.679, 2.367, 16.574], [0.157, 9.713, 20.556], [5.742, 6.082, 17.62], [4.298, 0.964, 20.84], [6.884, 9.714, 21.947], [5.409, 6.216, 20.554], [7.055, 9.01, 16.448], [1.449, 7.967, 10.646], [3.263, 3.293, 16.312], [5.918, 0.603, 16.319], [5.668, 6.05, 14.332], [6.013, 2.331, 16.664], [6.08, 4.794, 15.44], [6.508, 0.747, 13.426], [3.532, 6.129, 16.618], [1.729, 4.58, 18.817], [4.382, 9.86, 16.724], [0.662, 3.02, 17.346], [4.432, 9.934, 12.385], [2.194, 3.281, 15.134], [6.651, 0.484, 18.113], [0.506, 1.387, 13.591], [8.335, 10.371, 11.768], [4.681, 4.66, 16.716]]}, "run_times": ["melt and quench of 2 cells with the learned potential PET-MAD, 64 runs (162 atoms): 3,351 to 7,059 s each on 4 vCPUs (AMD EPYC).", "r²SCAN relaxation, 128 runs (162 atoms): 124 to 1,234 s each on 16 vCPUs (AMD EPYC, Intel Xeon).", "HSE06 single point, 4 runs (162 atoms): 381 to 1,154 s each on 16 vCPUs (AMD EPYC, Intel Xeon)."]}